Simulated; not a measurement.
{"material": "amorphous SiO₂/largely crystalline HfO₂ with an oxide layer of 75% Nb and 25% Ta", "family": "dipole layers between amorphous silica and largely crystalline hafnia", "design": {"dopant": "Ta", "codopant": "Nb", "share": 75}, "added_cations_1e14_per_cm2": {"Nb": 5.44, "Ta": 1.81}, "method": "Learned potentials made this structure. NEP89 quenched the two films, and PET-MAD relaxed them, and then, with every mass set to 25 u, melted the middle of the stack at 5000 K, held it at 3200 K for 4.5 ps, cooled it to 1400 K in 9 ps and then to 100 K, and relaxed it. r²SCAN at 500 eV (PAW, Γ point, dipole correction) then relaxed it for up to 12 steps, towards 0.12 eV/Å. Atoms tagged 0 stayed where the potentials put them, and those tagged 2 moved as one body. The undoped stacks' and crystalline oxides' values were calculated beforehand in the DFT code, with the same PAW files. A threshold shift is the vacuum step of a blank, which is the same stack with a layer of HfO₂, less this stack's.", "check_against_measurements": "This method missed its check: for six elements, differences between mean shifts were 0.32 V off, where 0.25 was allowed and predicting no change gives 0.44. That supports a large change's direction, and not its size. The other quantities are unchecked. No measured shift was compared for Nb.", "limits": "There is no silicon channel, gate metal or fixed charge, and the layer was put at the interface by hand. The potentials have no explicit long-range electrostatics. PET-MAD's energies favour large dipoles more than r²SCAN's do, so it probably exaggerates differences between layers. The slab's free faces can set its gap. The melt's height is fixed by an assumed volume for each oxide, which the added thickness mostly repeats.", "note": "This is one small glass. Its step scatters from glass to glass by 0.6 to 1.2 V, depending on the layer, so only the mean of many is a prediction. A state's shares are as the DFT code divides it among the atoms, and another division would give other shares.", "zero_of_the_shifts": "The blank only adds HfO₂ to HfO₂, which should shift nothing, yet its vacuum step lies 0.26 ± 0.05 V from that of the stack with no layer, for an unknown cause. So the zero of these shifts is unsure by about that much, and those from the blank were mostly more negative than the measured ones.", "threshold_shift_of_all_cells_V": {"mean": -0.292, "standard_error": 0.065, "cells": 128, "mean_from_the_stack_with_no_layer": -0.027}, "r2SCAN": {"vacuum_step_hafnia_less_silica_eV": -0.44, "slab_gap_eV": 2.933, "highest_filled_state_shares": {"O": 0.94, "Si": 0.0, "Hf": 0.05, "Ta": 0.0, "Nb": 0.01}, "lowest_empty_state_shares": {"O": 0.34, "Si": 0.0, "Hf": 0.09, "Ta": 0.01, "Nb": 0.57}, "threshold_shift_V": -0.014, "largest_force_left_eV_per_angstrom": 0.114, "dopants": {"Nb": {"effective_coordination_number": 4.83, "oxygen_bond_angstrom": 1.939, "share_of_its_oxygens_on_Si": 0.22, "share_of_its_oxygens_on_Hf": 0.63}, "Ta": {"effective_coordination_number": 4.1, "oxygen_bond_angstrom": 1.885, "share_of_its_oxygens_on_Si": 0.0, "share_of_its_oxygens_on_Hf": 0.78}}, "Si_O_Si_bridges": 44, "oxygens_on_one_Si": 8, "O_O_bonds": 0}, "structure_from_the_learned_potentials": {"cell_angstrom": [10.5, 10.5, 30.0], "elements": "O O Si Si Si O O O Si O O Si O O Si O Si O Si Si O O O O O Si O Si O O O O Si O Si Si O O Si O O O O Si O O O O O O Si O O Si O O O O O O Si O Si O Si Si O O O Si Si O O O O O O O Hf O O Hf O Hf O Hf Hf O Hf O Hf Hf O O Hf O O O Hf O O O O O O Hf O O Hf O O Hf O O Hf O Hf O Hf O Hf Hf Hf O Hf O Hf O O O Hf O O O O O O O O O Hf O O Hf Ta O O Ta Nb Nb O O Nb Nb O O O O O O O O O O O O Nb Nb O O O O", "tags": "1110001110011001101110100001111000000010001001111010111100111110101110002211112111212211122112112221222112211121111121111221221112121211221111121111111111111111111111111111", "positions_angstrom": [[5.357, 9.366, 11.084], [9.488, 0.612, 10.749], [0.606, 6.396, 10.944], [5.177, 0.056, 6.92], [10.236, 8.836, 7.306], [8.065, 0.122, 8.619], [1.974, 3.546, 13.271], [3.506, 0.431, 10.241], [6.343, 2.713, 11.316], [1.141, 4.42, 7.699], [4.697, 5.555, 5.739], [1.258, 3.367, 11.803], [7.96, 2.796, 11.237], [2.021, 5.082, 5.334], [1.091, 3.98, 6.133], [1.089, 7.679, 11.829], [4.844, 9.137, 12.622], [6.965, 6.523, 6.882], [9.013, 9.934, 9.749], [4.616, 4.072, 9.263], [1.12, 6.45, 9.403], [5.476, 10.496, 8.483], [7.84, 6.798, 9.204], [4.266, 1.364, 6.52], [8.49, 2.088, 6.89], [3.159, 6.142, 5.865], [2.283, 10.496, 5.549], [5.094, 0.107, 10.06], [2.135, 6.408, 13.683], [1.931, 2.502, 10.572], [5.568, 3.925, 10.566], [9.384, 10.019, 6.51], [2.674, 8.983, 6.063], [4.204, 9.258, 6.64], [2.622, 1.268, 6.533], [8.585, 3.684, 6.546], [8.774, 4.814, 7.726], [2.877, 6.382, 7.452], [2.804, 1.665, 9.468], [6.706, 0.15, 6.313], [2.934, 7.616, 5.181], [1.292, 8.655, 6.894], [8.439, 0.454, 18.273], [8.154, 0.487, 7.041], [1.854, 2.555, 5.954], [8.294, 8.825, 10.707], [3.257, 4.933, 9.501], [7.504, 6.616, 14.414], [4.75, 2.977, 15.082], [9.471, 7.399, 7.113], [5.828, 3.757, 14.105], [7.084, 4.106, 5.955], [7.042, 6.585, 11.708], [9.079, 1.767, 11.806], [5.979, 1.31, 10.649], [6.928, 5.767, 16.825], [10.009, 3.853, 5.7], [5.543, 4.683, 8.103], [3.335, 8.605, 12.526], [9.517, 6.45, 11.101], [8.158, 7.198, 10.715], [5.492, 5.229, 13.463], [2.019, 7.935, 13.144], [2.164, 1.002, 8.092], [6.427, 6.544, 13.202], [2.068, 5.464, 8.515], [10.377, 2.628, 12.142], [4.0, 2.617, 8.911], [5.01, 3.592, 20.102], [8.352, 6.4, 7.745], [6.032, 5.204, 6.629], [10.206, 9.215, 8.886], [9.373, 3.228, 23.174], [1.867, 10.089, 22.556], [9.269, 2.18, 16.275], [5.436, 9.801, 16.585], [5.835, 0.597, 19.043], [0.214, 8.823, 20.186], [3.31, 8.489, 23.004], [8.206, 8.782, 21.057], [7.794, 4.135, 21.234], [9.171, 10.357, 20.066], [9.952, 8.573, 24.819], [5.972, 3.429, 22.102], [1.898, 1.494, 24.481], [3.079, 1.453, 22.818], [3.354, 6.697, 16.925], [2.62, 8.24, 21.045], [4.768, 9.208, 18.413], [4.127, 3.271, 22.97], [8.684, 1.31, 22.97], [1.744, 10.093, 20.506], [0.226, 0.989, 20.434], [6.808, 4.645, 23.715], [5.981, 10.23, 21.963], [7.292, 3.896, 14.823], [9.764, 6.923, 22.933], [7.21, 7.636, 24.746], [5.935, 6.509, 23.794], [3.316, 10.391, 19.249], [9.878, 10.064, 22.679], [1.502, 3.445, 22.681], [1.979, 8.541, 24.634], [6.85, 2.08, 23.164], [10.161, 4.995, 14.647], [0.624, 6.815, 24.394], [1.721, 6.705, 22.696], [2.494, 1.737, 20.921], [3.431, 3.449, 16.81], [2.518, 5.038, 20.799], [1.89, 4.92, 24.704], [4.153, 1.84, 19.53], [5.746, 8.899, 20.249], [4.966, 10.435, 13.589], [8.621, 4.661, 19.483], [6.904, 1.388, 15.922], [8.718, 5.133, 22.935], [4.871, 5.501, 21.962], [1.261, 3.416, 20.501], [4.968, 1.415, 21.374], [0.83, 6.923, 20.774], [3.021, 5.066, 22.995], [0.51, 3.277, 24.375], [6.518, 5.872, 19.721], [8.38, 8.432, 23.341], [9.894, 1.312, 24.662], [6.818, 7.879, 16.091], [10.275, 5.04, 20.959], [7.885, 0.91, 21.064], [7.377, 10.226, 23.338], [4.925, 0.796, 15.342], [9.914, 5.103, 24.715], [2.383, 2.919, 18.7], [5.394, 8.281, 22.557], [7.443, 6.748, 22.28], [4.826, 2.131, 17.505], [3.94, 6.656, 24.056], [4.306, 10.413, 23.242], [3.905, 4.962, 17.987], [7.474, 3.196, 18.504], [4.461, 5.528, 19.93], [4.188, 7.288, 18.775], [2.948, 0.715, 15.75], [0.686, 10.162, 24.268], [6.971, 1.562, 17.857], [8.973, 6.745, 19.264], [1.269, 6.437, 16.291], [0.201, 2.547, 17.37], [8.67, 0.597, 15.023], [1.607, 9.888, 16.1], [5.914, 2.713, 12.869], [8.907, 7.16, 16.331], [10.439, 7.041, 17.465], [8.307, 5.199, 15.831], [8.538, 1.111, 13.212], [1.421, 3.399, 16.178], [6.902, 8.272, 18.128], [3.224, 5.049, 15.589], [0.925, 0.873, 17.45], [7.805, 9.496, 15.195], [1.639, 8.845, 14.451], [10.396, 0.059, 15.174], [4.932, 7.275, 15.987], [5.681, 7.969, 13.364], [1.046, 4.909, 11.394], [10.201, 3.224, 19.149], [1.489, 4.896, 14.589], [7.198, 7.61, 19.908], [0.279, 8.824, 17.303], [1.212, 6.523, 18.903], [2.871, 8.784, 17.035], [9.494, 4.816, 17.342]]}, "structure_after_r2SCAN": {"cell_angstrom": [10.5, 10.5, 30.0], "elements": "O O Si Si Si O O O Si O O Si O O Si O Si O Si Si O O O O O Si O Si O O O O Si O Si Si O O Si O O O O Si O O O O O O Si O O Si O O O O O O Si O Si O Si Si O O O Si Si O O O O O O O Hf O O Hf O Hf O Hf Hf O Hf O Hf Hf O O Hf O O O Hf O O O O O O Hf O O Hf O O Hf O O Hf O Hf O Hf O Hf Hf Hf O Hf O Hf O O O Hf O O O O O O O O O Hf O O Hf Ta O O Ta Nb Nb O O Nb Nb O O O O O O O O O O O O Nb Nb O O O O", "tags": "1110001110011001101110100001111000000010001001111010111100111110101110002211112111212211122112112221222112211121111121111221221112121211221111121111111111111111111111111111", "positions_angstrom": [[5.479, 9.318, 11.006], [9.604, 0.646, 10.659], [0.638, 6.375, 10.94], [5.177, 0.056, 6.92], [10.236, 8.836, 7.306], [8.065, 0.122, 8.619], [2.193, 3.482, 13.136], [3.572, 0.443, 10.258], [6.45, 2.69, 11.221], [1.141, 4.42, 7.699], [4.697, 5.555, 5.739], [1.341, 3.344, 11.754], [8.069, 2.802, 11.123], [2.021, 5.082, 5.334], [1.091, 3.98, 6.133], [1.165, 7.624, 11.832], [4.98, 9.067, 12.542], [6.965, 6.523, 6.882], [9.035, 9.951, 9.739], [4.624, 4.059, 9.256], [1.128, 6.451, 9.393], [5.476, 10.496, 8.483], [7.875, 6.848, 9.19], [4.266, 1.364, 6.52], [8.49, 2.088, 6.89], [3.159, 6.142, 5.865], [2.283, 10.496, 5.549], [5.152, 0.092, 10.055], [2.465, 6.322, 13.528], [1.945, 2.491, 10.498], [5.613, 3.894, 10.528], [9.384, 10.019, 6.51], [2.674, 8.983, 6.063], [4.204, 9.258, 6.64], [2.622, 1.268, 6.533], [8.585, 3.684, 6.546], [8.774, 4.814, 7.726], [2.877, 6.382, 7.452], [2.848, 1.643, 9.451], [6.706, 0.15, 6.313], [2.934, 7.616, 5.181], [1.292, 8.655, 6.894], [8.765, 0.277, 18.035], [8.154, 0.487, 7.041], [1.854, 2.555, 5.954], [8.348, 8.853, 10.731], [3.261, 4.916, 9.492], [7.687, 6.53, 14.295], [5.02, 2.872, 15.001], [9.471, 7.399, 7.113], [6.05, 3.674, 14.009], [7.084, 4.106, 5.955], [7.086, 6.563, 11.64], [9.18, 1.78, 11.728], [6.084, 1.282, 10.58], [7.253, 5.561, 16.716], [10.009, 3.853, 5.7], [5.543, 4.683, 8.103], [3.459, 8.583, 12.384], [9.556, 6.467, 11.094], [8.21, 7.226, 10.701], [5.642, 5.145, 13.424], [2.209, 7.848, 13.052], [2.164, 1.002, 8.092], [6.536, 6.476, 13.152], [2.068, 5.464, 8.515], [10.464, 2.624, 12.148], [4.029, 2.604, 8.88], [5.36, 3.355, 19.92], [8.352, 6.4, 7.745], [6.032, 5.204, 6.629], [10.206, 9.215, 8.886], [9.749, 2.981, 22.977], [2.243, 9.842, 22.359], [9.532, 2.088, 16.084], [5.761, 9.659, 16.42], [6.165, 0.403, 18.861], [0.564, 8.59, 19.998], [3.686, 8.242, 22.807], [8.586, 8.561, 20.874], [8.164, 3.887, 21.047], [9.521, 10.126, 19.807], [10.328, 8.325, 24.622], [6.342, 3.18, 21.903], [2.274, 1.247, 24.284], [3.455, 1.205, 22.621], [3.628, 6.527, 16.842], [2.969, 8.01, 20.85], [5.106, 8.988, 18.238], [4.503, 3.024, 22.773], [9.06, 1.062, 22.773], [2.086, 9.863, 20.327], [0.55, 0.758, 20.231], [7.184, 4.398, 23.518], [6.349, 10.015, 21.788], [7.555, 3.802, 14.626], [10.14, 6.675, 22.736], [7.586, 7.388, 24.548], [6.311, 6.262, 23.597], [3.66, 10.167, 19.077], [10.254, 9.817, 22.482], [1.878, 3.197, 22.484], [2.355, 8.293, 24.437], [7.209, 1.809, 22.936], [10.45, 4.961, 14.482], [1.0, 6.568, 24.197], [2.097, 6.457, 22.498], [2.827, 1.498, 20.732], [3.704, 3.289, 16.668], [2.876, 4.81, 20.606], [2.266, 4.672, 24.506], [4.478, 1.616, 19.353], [6.102, 8.713, 20.077], [5.157, 10.368, 13.479], [8.924, 4.473, 19.294], [7.189, 1.259, 15.751], [9.093, 4.885, 22.738], [5.244, 5.266, 21.78], [1.592, 3.192, 20.309], [5.304, 1.171, 21.181], [1.204, 6.697, 20.585], [3.397, 4.818, 22.798], [0.886, 3.03, 24.178], [6.884, 5.641, 19.546], [8.756, 8.185, 23.144], [10.27, 1.065, 24.465], [7.137, 7.785, 15.971], [10.631, 4.835, 20.765], [8.259, 0.651, 20.853], [7.753, 9.978, 23.141], [5.189, 0.685, 15.247], [10.29, 4.856, 24.518], [2.683, 2.738, 18.533], [5.77, 8.033, 22.36], [7.811, 6.513, 22.051], [5.101, 1.925, 17.329], [4.316, 6.408, 23.859], [4.681, 10.166, 23.045], [4.21, 4.77, 17.851], [7.788, 3.016, 18.327], [4.825, 5.297, 19.756], [4.513, 7.091, 18.675], [3.215, 0.566, 15.641], [1.062, 9.915, 24.071], [7.28, 1.382, 17.68], [9.304, 6.558, 19.08], [1.548, 6.305, 16.122], [0.472, 2.42, 17.176], [8.95, 0.482, 14.859], [1.87, 9.748, 16.009], [6.068, 2.643, 12.775], [9.193, 7.011, 16.166], [10.715, 6.861, 17.324], [8.592, 5.067, 15.663], [8.649, 1.04, 13.086], [1.702, 3.271, 16.006], [7.236, 8.08, 17.996], [3.506, 4.925, 15.474], [1.186, 0.732, 17.291], [8.114, 9.371, 15.047], [1.854, 8.701, 14.386], [10.686, -0.015, 15.001], [5.251, 7.138, 16.004], [5.757, 7.882, 13.33], [1.067, 4.884, 11.376], [10.507, 3.03, 18.966], [1.772, 4.84, 14.468], [7.526, 7.398, 19.8], [0.538, 8.663, 17.179], [1.566, 6.33, 18.693], [3.155, 8.626, 16.912], [9.834, 4.668, 17.157]]}, "run_times": ["melt and quench of 2 cells with the learned potential PET-MAD, 64 runs (172 atoms): 2,526 to 6,703 s each on 4 vCPUs (AMD EPYC, Intel Xeon).", "r²SCAN relaxation, 128 runs (172 atoms): 105 to 1,336 s each on 16 vCPUs (AMD EPYC, Intel Xeon).", "HSE06 single point, 4 runs (172 atoms): 536 to 884 s each on 16 vCPUs (AMD EPYC)."]}